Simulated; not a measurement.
{"formula": "Ag2BeSiSe4", "space_group": "I-4", "property": "point defect", "of": {"defect": "Ni on Be's site"}, "method": {"name": "HSE06 supercell at one k-point, with the atoms held where r²SCAN left them after a search in PBEsol, and corrected for its size", "program": "VASP 6.6.1, with our DFT code for the band gap and the permittivities, and pydefect 0.10.1 for the correction", "known_error": "Twelve levels of V to Ni in five semiconductors, none an oxide or halide, lay 0.2 eV too near the valence band on average and up to 0.75."}, "notes": ["Charges from +4 to −2 were calculated, in a supercell of 48 atoms whose images lie 10.7 Å apart. There, at one mean-value k-point, away from Γ, VASP relaxed 30 defect structures with PBEsol, and then, with r²SCAN, the best at each charge that the defect held. A relaxation stops, often at its first step in the second functional, once it is predicted to gain under 4 meV more in the first or 8 meV in the second, and that gain is counted. One that runs out of steps may have up to 50 meV left. The size correction (after Kumagai and Oba) uses a static permittivity of 8.9 to 9.6 by axis.", "VASP then ran HSE06 on five of the defect's structures and on the perfect cell, with the atoms held. Those are the states that were stable in r²SCAN or might become so, with any other spin that lay lowest in PBEsol but that neither of the two could hold, and the hybrid hasn't tested any other charge. The valence-band top is the perfect cell's highest level, moved by r²SCAN's step from its k-point to the true top, and the gap of 2.4 eV is HSE06's by our DFT code.", "Where Ni has a partly filled d or f shell, its levels are less sure, since its structures and spins come from semilocal functionals, and a hybrid too can misplace such a shell.", "An electron that might trap itself beside it wasn't sought. Only the nearest neighbours are listed, so longer bonds may be left out.", "The remaining notes are on the crystal's structure and ground state.", "r²SCAN puts Cu's and Ag's filled d levels too high, so such a compound's gap is typically 0.6 to 1.1 eV too narrow, and can close."], "caution": "Some of these results are doubtful; see the notes after them.", "values": {"host_band_gap_eV": 2.44, "stable_charges": [0, -1], "transition_levels": [{"charges": "0/-1", "above_valence_band_eV": 1.63, "below_conduction_band_eV": 0.81}]}, "structure": {"cell": {"a": 5.907, "c": 10.243}, "sites": [["Ag", "2a", 0, 0, 0], ["Ag", "2c", 0, 0.5, 0.25], ["Be", "2b", 0, 0, 0.5], ["Si", "2d", 0, 0.5, 0.75], ["Se", "8g", 0.1946, 0.2484, 0.6219]], "relaxed_in": "r²SCAN", "starting_structure": "a calculated one from the Alexandria database"}, "ground_state": {"method": "r²SCAN", "program": "our DFT code", "energy_above_hull_meV_per_atom": 17, "magnetic_order": "none"}, "notes_on_the_results": {"notes": ["As the Fermi level rises through the gap, the defect's charge goes from 0 to −1. (0/−1) lies 1.63 eV above the valence-band top and 0.81 eV below the conduction-band bottom. No positive state was found to be stable in the gap (though the crossing (+1/0) lies only 0.12 eV inside the valence band).", "Counting from the valence-band top, the study from r²SCAN's energies, in the same gap, has (+1/0) at 0.40 eV; (0/−1) at 1.68 eV.", "At a charge of 0, with two unpaired electrons and 83% of the atoms' spin on one Ni, it has 4 Se at 2.35 to 2.39 Å, where Be had 4 Se at 2.24 Å. At a charge of −1, with one unpaired electron and 94% of the atoms' spin on one Ni, it has 4 Se at 2.33 to 2.37 Å, where Be had 4 Se at 2.24 Å.", "In HSE06 some of the charge is in a band at a charge of +4, so that state is left out.", "HSE06 often makes so wide a gap too narrow, by a few tenths of an eV or, in the widest, by over 2 eV, so levels may lie further from one edge or both than is given, and one just inside the true gap may be missed."]}, "run_times": {"this_property": ["Our DFT code, r²SCAN single point (8 atoms, 4×4×4 k-mesh): 11 s on 4 vCPUs (AMD EPYC).", "Our DFT code, HSE06 single point with band energies (8 atoms, 4×4×4 k-mesh, bands at 2 k-points): 35 s on 16 vCPUs (AMD EPYC).", "Our DFT code, r²SCAN single point with band energies (8 atoms, 5×5×5 k-mesh, bands at 4 k-points): 9 s on 4 vCPUs (AMD EPYC).", "Our DFT code, r²SCAN DFPT Γ-point phonons, permittivity and Born charges with their ground state (8 atoms, 5×5×5 k-mesh, further k-points of its own for the field's response): 58 s on 16 vCPUs (AMD EPYC).", "pydefect, finite-size charge corrections, 37 runs: 1 to 3 s each on 4 vCPUs (AMD EPYC), summing to 81 s.", "Its runs, timed or not, include those on the perfect crystal, and the semilocal search for the defect's structures."]}}